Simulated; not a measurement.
{"formula": "Zr2Co3Ge4", "space_group": "Cmce", "property": "Bader charges", "method": {"name": "r²SCAN, with Bader's analysis of the density", "program": "our DFT code", "known_error": "In our tests on over 100 crystals, our DFT code's and VASP's mean charges of an element differed by 0.01 e in the median, and by about 0.3 e at most, in perchlorates, where our DFT code's match a calculation with all the electrons."}, "notes": ["Sites are numbered by element in the order of the structure's list, and are given only where an element's atoms differ by 0.05 e or more.", "A Bader charge is not an oxidation state: in a salt it's usually smaller, and in an alloy it also counts how the atoms share the space.", "Our own script averages the atoms' charges, and gives any maximum of the density on a bond between two like atoms of a non-metal or metalloid to those atoms.", "Electrons between the atoms, as in an electride, count as an atom's unless the density has a maximum there.", "The remaining notes are on the crystal's structure and ground state.", "r²SCAN puts the magnetic metals Cr, Fe and Co too low in energy beside many of their compounds, so one that has been made can seem unstable, most of all where that element is among its competing phases."], "caution": "The crystal's structure or ground state is in some doubt; see the notes after the results.", "structure": {"cell": {"a": 5.373, "b": 13.891, "c": 6.985}, "sites": [["Zr", "8f", 0, 0.1098, 0.4057], ["Co", "4a", 0, 0, 0], ["Co", "8e", 0.25, 0.2738, 0.25], ["Ge", "8e", 0.25, 0.4438, 0.25], ["Ge", "8f", 0, 0.1827, 0.0288]], "relaxed_in": "r²SCAN", "starting_structure": "a calculated one from the Alexandria database"}, "values": {"mean_charges_e": {"Zr": 1.55, "Co": -0.37, "Ge": -0.5}, "charges_of_unlike_sites_e": {"Ge1": -0.55, "Ge2": -0.44}, "mean_basin_volumes_Å3": {"Zr": 13.8, "Co": 12.7, "Ge": 16.2}}, "ground_state": {"method": "r²SCAN", "program": "our DFT code", "energy_above_hull_meV_per_atom": 20, "magnetic_order": "antiferromagnetic"}, "notes_on_the_results": {"notes": ["The remaining notes are on the crystal's structure and ground state.", "DFT often gives a metal weak moments that the real one lacks, so this one's may not be real."]}, "run_times": {"this_property": ["Our DFT code, r²SCAN single point with Bader charges (18 atoms, 360 k-points, spin-polarised): 4.5 min on 16 vCPUs (Intel Xeon)."]}}